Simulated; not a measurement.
{"formula": "KSnPS4", "space_group": "P2_1/c", "property": "point defect", "of": {"defect": "Sb on Sn's site"}, "method": {"name": "r²SCAN supercell at one k-point, searched from several starting structures in PBEsol, corrected for its size, and set against HSE06's band edges", "program": "VASP 6.6.1, with our DFT code for the band edges and the permittivity, and pydefect 0.10.1 for the correction", "known_error": "Twenty donors' levels were 0.15 eV from measured ones on average, but the seven deeper than 0.1 eV were 0.4 off and the worst 1.4; formation energies were 0.5 eV off for Schottky and Frenkel pairs, nearly all in halides, and a like calculation of neutral oxygen vacancies was 0.8 eV off."}, "notes": ["Charges from +1 to −1 were calculated, in a supercell of 56 atoms whose images lie 11.1 Å apart. There, at one mean-value k-point, away from Γ, VASP relaxed twelve defect structures with PBEsol, and then, with r²SCAN, the best at each charge that the defect held. A relaxation stops, often at its first step in the second functional, once it is predicted to gain under 4 meV more in the first or 8 meV in the second, and that gain is counted. One that runs out of steps may have up to 50 meV left. The size correction (after Kumagai and Oba) uses a static permittivity of 7 to 31 by axis.", "The remaining notes are on the crystal's structure and ground state.", "The gap in r²SCAN is typically 20 to 30% too narrow, by our tests."], "caution": "Some of these results are doubtful; see the notes after them.", "structure": {"cell": {"a": 6.928, "b": 12.227, "c": 11.417, "beta": 128.96}, "sites": [["K", "4e", 0.1074, 0.1049, 0.3716], ["Sn", "4e", 0.299, 0.6285, 0.6148], ["P", "4e", 0.3437, 0.1621, 0.1336], ["S", "4e", 0.1293, 0.2354, 0.6458], ["S", "4e", 0.127, 0.0833, 0.9276], ["S", "4e", 0.3886, 0.75, 0.8494], ["S", "4e", 0.4911, 0.5466, 0.1963]], "relaxed_in": "r²SCAN", "starting_structure": "a measured one from the Crystallography Open Database"}, "values": {"host_band_gap_eV": 2.56, "stable_charges": [1, 0, -1], "transition_levels": [{"charges": "+1/0", "above_valence_band_eV": 1.63, "below_conduction_band_eV": 0.93}, {"charges": "0/-1", "above_valence_band_eV": 1.69, "below_conduction_band_eV": 0.87}], "formation_energy_with_fermi_level_at_valence_band_top_eV": {"+1": -0.76, "0": 0.87, "-1": 2.56}, "formation_energy_with_fermi_level_in_mid_gap_eV": 0.52, "growth_for_these_energies": {"favours_the_defect": "most", "chemical_potentials_from_elements_at_0_K_eV": {"Sb": 0.0, "Sn": -0.47}, "in_equilibrium_with": ["elemental Sb", "solid KSb₅S₈ from the Materials Project", "solid K₃SbP₂S₈ (structure by analogy)", "solid KSbP₂S₆ from the Materials Project"]}, "unpaired_electrons": {"+1": 0, "0": 1, "-1": 0}, "capture_of_a_carrier": {"charge_before": 0, "captures": "hole", "zero_phonon_line_eV": 1.63, "relaxation_energy_eV": 1.24, "mean_phonon_energy_meV": 14, "huang_rhys_factor": 89.2, "classical_barrier_to_nonradiative_capture_eV": 0.03, "emission_peak_if_radiative_eV": null, "emission_width_at_300_K_eV": null}}, "ground_state": {"method": "r²SCAN", "program": "our DFT code", "energy_above_hull_meV_per_atom": 0, "magnetic_order": "none"}, "notes_on_the_results": {"notes": ["Aligned by the mean electrostatic potential, HSE06's valence-band top lies 0.25 eV below r²SCAN's, and its conduction-band bottom 0.19 eV above r²SCAN's, whose gap is 2.12 eV with the supercell's settings. These values leave out spin–orbit coupling, which narrows the ground state's gap by 0.02 eV. Unless it is said below, a deep level stays put while those edges move, so its depth changes by that edge's shift.", "At a charge of +1, it has 5 S at 2.56 to 2.96 Å, where Sn had 5 S at 2.72 to 3.08 Å. At a charge of 0, with one unpaired electron and 66% of the atoms' spin on one Sb, it has 4 S at 2.64 to 2.81 Å, where Sn had 5 S at 2.72 to 3.08 Å (of which 1 S is now 3.37 Å away), and lies 0.3 Å off the site, and 2 S atoms have moved 0.6 to 0.8 Å off their sites. At a charge of −1, it has 4 S at 2.52 to 3.06 Å, where Sn had 5 S at 2.72 to 3.08 Å (of which 1 S is now 3.60 Å away), and lies 0.7 Å off the site, and 2 S atoms have moved 1.0 to 1.2 Å off their sites.", "At a charge of 0 the defect can capture a hole from the valence-band top, which frees 1.63 eV. The atoms then move, by 8.6 amu^½ Å in mass-weighted distance, and give 1.24 eV to phonons, so the emission peaks at 0.39 eV. Of that relaxation, 0.25 eV is the correction for the cell's size, mostly for the ions' polarisation beyond it. The motion and its forces are only those within the cell. By the forces that set off that motion, the phonons' mean energy is 14 meV, and so the Huang–Rhys factor is 89. That makes the band 0.31 eV wide at half its height in the cold, and 0.60 eV at 300 K. The two states' parabolas cross 0.03 eV up, which is the classical barrier to capture without light. Any error in HSE06's gap passes into these energies. Stiff modes rule the phonons' mean energy, so the Huang–Rhys factor is a lower bound. By these energies so much of what the capture frees goes to phonons that it would hardly give light, so its peak and width are only for information. The hole is taken from its band's edge, though by this method it first traps itself in this crystal, by 0.36 eV, which would lower the zero-phonon line by as much. In our tests in GaN, this method's emission peaks were 0.15 to 0.9 eV too low.", "With the Fermi level less than 0.76 eV above the valence-band top its energy is below zero, so it would form until it had pushed the Fermi level back.", "The charge 0 is stable by only 0.03 eV, which is within this method's error, so it may not be stable at all. Only the nearest neighbours are listed, so longer bonds may be left out. HSE06 often makes so wide a gap too narrow, by a few tenths of an eV or, in the widest, by over 2 eV, so levels may lie further from one edge or both than is given, and one just inside the true gap may be missed. The edges' error also passes into the formation energies of charged states, and of those with a shallow or localised carrier.", "The remaining notes are on the crystal's structure and ground state.", "Its volume ends 8% larger than in the measured structure from which it began, which is beyond the usual error."]}, "run_times": {"this_property": ["Our DFT code, r²SCAN single point (28 atoms, 12 k-points): 18 s on 4 vCPUs (Intel Xeon 6975P-C).", "Our DFT code, HSE06 single point with band energies (28 atoms, 12 k-points, bands at 1 k-point): 3.4 min on 32 vCPUs (Intel Xeon).", "Our DFT code, r²SCAN single point with band energies (28 atoms, 45 k-points, bands at 4 k-points): 25 s on 4 vCPUs (AMD EPYC 9R45).", "Our DFT code, r²SCAN DFPT Γ-point phonons, permittivity and Born charges with their ground state (28 atoms, 24 k-points, further k-points of its own for the field's response): 8 s on one H100 GPU.", "Our DFT code, r²SCAN DFPT Γ-point phonons with their ground state (28 atoms, 84 k-points): 4.1 min on 16 vCPUs (AMD EPYC).", "pydefect, finite-size charge corrections, 13 runs: 2 to 3 s each on 4 vCPUs (AMD EPYC), summing to 34 s.", "Its runs, timed or not, include those on the perfect crystal, and any on an element, but not those behind its hull of competing phases."]}}